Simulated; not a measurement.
{"formula": "Ag3InCl6", "space_group": "P2_1/c", "property": "orbital make-up of the electronic states", "method": {"name": "r²SCAN, with Löwdin's projections of the states", "program": "our DFT code", "known_error": "In our tests on 61 crystals, our DFT code and VASP agreed within 0.05 eV on a centre and 1 point on a share nine times in ten, but another choice of orbitals often changes a share by 10 to 60% of itself, and typically moves a centre by 0.1 eV, or by 0.3 for an early metal's d and 0.7 for a metal's p."}, "notes": ["Our DFT code projects the states on free atoms' orbitals, made orthogonal by Löwdin's method, and our own script averages over energy, so counts and shares are approximate.", "A shell's centre is the mean energy of the middle 80% of its filled states, over all its element's atoms, and its marks are the means around their 10% and 90% points. Its count includes its share of the bonds, so a formally empty shell has one too.", "Energies are from the valence-band top, and states are counted down to −12 eV, or −17 for In 5s, In 5p and Cl 3p. A shell may have gaps between its marks, so its centre is a mean and needn't be a level. Weight in a distant band can pull a mark far out, and the centre too.", "The shares of the highest filled and the lowest empty state are means over any states that are degenerate with them. Those within 0.3 eV can differ, since a flatter band nearby can outweigh that state.", "These states are calculated without spin–orbit coupling, which would split In 5p.", "The remaining notes are on the crystal's structure and ground state.", "r²SCAN puts Cu's and Ag's filled d levels too high, so such a compound's gap is typically 1 to 2 eV too narrow, and can close."], "caution": "Some of these results are doubtful; see the notes after them.", "structure": {"cell": {"a": 6.681, "b": 6.87, "c": 12.05, "beta": 123.4}, "sites": [["Ag", "2a", 0, 0, 0], ["Ag", "4e", 0.2635, 0.0751, 0.7404], ["In", "2d", 0.5, 0, 0.5], ["Cl", "4e", 0.1331, 0.0753, 0.2677], ["Cl", "4e", 0.2467, 0.6737, 0.0648], ["Cl", "4e", 0.421, 0.187, 0.0808]], "relaxed_in": "r²SCAN", "starting_structure": "a calculated one from the Alexandria database"}, "values": {"filled_shells": {"Ag 4d": {"electrons_per_atom": 9.9, "centre_eV": -1.72, "lower_mark_eV": -3.3, "upper_mark_eV": -0.6}, "In 5s": {"electrons_per_atom": 0.8, "centre_eV": -7.25, "lower_mark_eV": -15.4, "upper_mark_eV": -4.0}, "In 5p": {"electrons_per_atom": 1.4, "centre_eV": null, "lower_mark_eV": null, "upper_mark_eV": -2.4}, "Cl 3p": {"electrons_per_atom": 5.5, "centre_eV": -2.76, "lower_mark_eV": -4.5, "upper_mark_eV": -0.7}}, "shares_within_0.3_eV_of_the_valence_band_top_percent": {"Ag 4d": 51, "Cl 3p": 47, "the rest": 2}, "shares_within_0.3_eV_of_the_conduction_band_bottom_percent": {"In 5s": 30, "Cl 3p": 14, "Ag 4d": 1, "the rest": 55}, "shares_of_the_highest_filled_state_percent": {"Ag 4d": 51, "Cl 3p": 48, "the rest": 2}, "shares_of_the_lowest_empty_state_percent": {"In 5s": 29, "Cl 3p": 9, "the rest": 62}}, "ground_state": {"method": "r²SCAN", "program": "our DFT code", "energy_above_hull_meV_per_atom": 12, "magnetic_order": "none"}, "notes_on_the_results": {"notes": ["Part of In 5p lies far down, among the s bands, which pull its lower mark down to −15.1 eV, and can pull its centre too, which comes out at −8.38 eV, so neither is given as a value.", "The rest of the states lies in shells that aren't named, such as most elements' outer s, or in no orbital, as between the atoms. At the conduction-band bottom it is so large that the named shells are a poor description. Most metals' empty p shells aren't projected on, so their neighbours' counts and shares take in part of that weight."]}, "run_times": {"this_property": ["Our DFT code, r²SCAN single point with density of states (20 atoms, 48 k-points, 432-point k-mesh for the density of states): 98 s on 16 vCPUs (Intel Xeon)."]}}